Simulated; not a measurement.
{"formula": "La2Pd3SnGe4", "space_group": "P-4m2", "property": "electric field gradients and quadrupole couplings", "method": {"name": "r²SCAN", "program": "our DFT code", "known_error": "In our tests on 74 crystals, 83 quadrupole couplings of various elements lay typically 10% from the measured ones, and within 25% four times in five, though small ones can be far off."}, "notes": ["The gradients are for atoms at rest. Vzz is the tensor's principal value of largest size. A coupling is the size of eQVzz/h, for the isotope's tabulated quadrupole moment Q (Stone, IAEA, INDC(NDS)-0833, 2021). A site's number counts its element's sites in the structure's order.", "Spin–orbit coupling is left out, which can move the gradients at and beside Sn. In our tests it moved some heavy elements' by next to nothing, and Bi's in Bi₂Se₃ by over half."], "caution": "Some of these results are doubtful; see the notes after them.", "values": {"sites": {"La": {"Vzz_1e21_V_per_m2": 5.4, "asymmetry": 0.65, "Vzz_axis": "along c", "isotope": "139La", "quadrupole_coupling_size_MHz": 26.9, "highest_NQR_line_MHz": 5.51}, "Pd1": {"Vzz_1e21_V_per_m2": -5.33, "asymmetry": 0.0, "isotope": "105Pd", "quadrupole_coupling_size_MHz": 85.1, "highest_NQR_line_MHz": 25.5}, "Pd2": {"Vzz_1e21_V_per_m2": null}, "Sn": {"Vzz_1e21_V_per_m2": -11.1, "asymmetry": 0.0}, "Ge1": {"Vzz_1e21_V_per_m2": -9.19, "asymmetry": 0.0, "isotope": "73Ge", "quadrupole_coupling_size_MHz": 43.5, "highest_NQR_line_MHz": 7.26}, "Ge2": {"Vzz_1e21_V_per_m2": -10.8, "asymmetry": 0.0, "isotope": "73Ge", "quadrupole_coupling_size_MHz": 51.3, "highest_NQR_line_MHz": 8.54}, "Ge3": {"Vzz_1e21_V_per_m2": 7.5, "asymmetry": 0.45, "isotope": "73Ge", "quadrupole_coupling_size_MHz": 35.5, "highest_NQR_line_MHz": 5.82}}}, "structure": {"cell": {"a": 4.385, "c": 10.661}, "sites": [["La", "2g", 0, 0.5, 0.2664], ["Pd", "1a", 0, 0, 0], ["Pd", "2g", 0, 0.5, 0.6183], ["Sn", "1b", 0.5, 0.5, 0], ["Ge", "1c", 0.5, 0.5, 0.5], ["Ge", "1d", 0, 0, 0.5], ["Ge", "2g", 0, 0.5, 0.8479]], "relaxed_in": "r²SCAN", "starting_structure": "a calculated one from the Alexandria database"}, "ground_state": {"method": "r²SCAN", "program": "our DFT code", "energy_above_hull_meV_per_atom": 50, "magnetic_order": "none"}, "notes_on_the_results": {"notes": ["In 10²¹ V/m², Vzz comes out as +0.69 (asymmetry 0.71) at Pd2. That isn't given as a value, since it changes much with the k-points.", "The gradient at Pd1 is what is left of large parts that cancel. In our repeats of gradients over 0.3 × 10²¹ V/m² that passed our other checks, our DFT code's and VASP's sizes differed by over a quarter at 3 of 36 sites of Pd and 12 of 55 of Pt.", "At Pd1, Sn, Ge1, Ge2 and Ge3, a coarser mesh of k-points may change the gradient by up to a quarter, or by 0.04 × 10²¹ V/m² where it is small."]}, "run_times": {"this_property": ["Our DFT code, r²SCAN single point with electric field gradients, 2 runs (10 atoms): 19 s (968 k-points) and 28 s (1,960 k-points) on 16 vCPUs (AMD EPYC)."]}}